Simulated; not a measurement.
{"formula": "Tl2Ga2Te3", "space_group": "C2/m", "property": "relaxed structure and formation energy", "method": {"name": "r²SCAN+rVV10", "program": "our DFT code"}, "notes": ["A learned potential took the relaxation's first steps, and DFT finished it. No distortion of lower symmetry was looked for, except any that an order of spins or orbitals brings, so the crystal may be unstable against one.", "The values with spin–orbit coupling rest on a further run, with no atom moved. All the others leave it out. In our tests on six compounds, our DFT code and VASP differed by 0.01 eV per atom on average in the coupling's effect on the formation energy.", "The hull is built from a list of measured and predicted phases of these elements, in the same method. Most of those were relaxed by a learned potential and then loosely by DFT, which in a few left the potential's cell as it was.", "Without spin–orbit coupling, which lowers free atoms of Tl, Pb, Bi and Po, the cohesive energy is too high.", "A label such as Tl1 counts that element's sites, in the structure's order.", "The formation energy is relative to hcp Tl, α-Ga and trigonal Te.", "Our list of phases has no other structure of this formula, so none was compared."], "caution": "Some of these results are doubtful; see the notes after them.", "structure": {"cell": {"a": 7.645, "b": 13.028, "c": 9.454, "beta": 104.92}, "sites": [["Tl", "2a", 0, 0, 0], ["Tl", "2d", 0, 0.5, 0.5], ["Tl", "4g", 0, 0.3429, 0], ["Ga", "8j", 0.0431, 0.1698, 0.6329], ["Te", "4i", 0.2283, 0, 0.7346], ["Te", "8j", 0.2399, 0.1737, 0.2471]], "relaxed_in": "r²SCAN+rVV10", "before_relaxation": {"source": "a guess, made by putting other elements into another crystal's structure, and relaxing or resizing it with learned potentials", "space_group": "C2/m", "cell": {"a": 7.585, "b": 13.024, "c": 9.686, "beta": 104.68}, "sites": [["Tl", "2a", 0, 0, 0], ["Tl", "2d", 0, 0.5, 0.5], ["Tl", "4g", 0, 0.3424, 0], ["Ga", "8j", 0.0431, 0.1693, 0.6299], ["Te", "4i", 0.2307, 0, 0.7393], ["Te", "8j", 0.2396, 0.1738, 0.2471]]}}, "values": {"formation_energy_eV_per_atom": -0.371, "energy_above_hull_meV_per_atom": 15, "cohesive_energy_eV_per_atom": 2.98, "band_gap_eV": 0.0, "states_at_fermi_level_per_eV_per_atom": 0.014, "unenhanced_sommerfeld_coefficient_mJ_per_K2_per_mol_of_atoms": 0.03, "density_g_per_cm3": 6.8, "volume_Å3_per_atom": 32.49, "magnetic_order": "none", "formation_energy_with_spin_orbit_eV_per_atom": -0.333, "band_gap_with_spin_orbit_eV": 0.0, "states_at_fermi_level_with_spin_orbit_per_eV_per_atom": 0.02, "dimensions_of_bonding": 3, "is_polar": false, "nearest_neighbours_Å": {"Ga–Ga": 2.43, "Ga–Te": 2.67, "Tl–Te": 3.39}, "neighbours": {"Tl1": "6 Te (2 at 3.41 and 4 at 3.43 Å) [TlTe₆ octahedron, angles 77 to 103°]", "Tl2": "6 Te (2 at 3.41 and 4 at 3.51 Å) [TlTe₆ octahedron, angles 80 to 100°]", "Tl3": "6 Te (2 at 3.39, 2 at 3.44 and 2 at 3.48 Å) [TlTe₆ octahedron, angles 77 to 108°]", "Ga": "1 Ga at 2.43 Å and 3 Te (1 at 2.67 and 2 at 2.69 Å) [GaTe₃, with angles of 105 and 106°]", "Te1": "2 Ga at 2.67 Å (112° apart) and 4 Tl (2 at 3.41 and 2 at 3.48 Å)", "Te2": "2 Ga at 2.69 Å (108° apart) and 4 Tl at 3.39 to 3.51 Å"}, "lowest_mixture_of_other_formulas": [{"formula": "TlGaTe2", "space_group": "I4/mcm", "share_of_atoms": 0.762, "formation_energy_eV_per_atom": -0.443, "structure_is_from": "the Materials Project"}, {"formula": "Tl2Te", "space_group": "C2/c", "share_of_atoms": 0.143, "formation_energy_eV_per_atom": -0.342, "structure_is_from": "the Materials Project"}, {"formula": "Ga", "share_of_atoms": 0.095}], "energy_above_that_mixture_meV_per_atom": 15}, "notes_on_the_results": {"notes": ["The states at the Fermi level are averaged over about 0.1 eV. The mesh of k-points doesn't resolve so few, so they and the Sommerfeld coefficient are only rough.", "Through their 6 Te, Tl1 and Tl3 each share edges with 8 Tl and 4 Ga, and corners with 2 Tl (Tl–Te–Tl 174 to 178°) and 4 Ga. Through its 6 Te, Tl2 shares edges with 6 Tl, and corners with 6 Tl (Tl–Te–Tl 174 to 178°) and 12 Ga. Through its 3 Te, Ga shares edges with 3 Tl, and corners with 6 Tl and 3 Ga (Ga–Te–Ga 108 to 112°).", "The relaxed crystal is itself among the listed phases, one built by analogy with a form of Na₂Ga₂Se₃.", "No moments survive from a start with parallel spins.", "It has no gap, as the valence and conduction bands overlap, by at least 0.13 eV.", "With spin–orbit coupling it has no gap, as the valence and conduction bands overlap by at least 0.22 eV. Without it there is none, as they overlap by at least 0.13 eV. The two overlaps come from different k-points, so a change in them needn't all be the coupling's.", "Its bands, in r²SCAN+rVV10, touch or overlap only slightly, and that functional can close a real gap."], "on_the_method": {"known_error": "On compounds with a large volume per atom in our tests, it missed measured formation enthalpies by 0.06 eV per atom and volumes by 1.7% on average. Its competing phases and elements may have used any of our builds. Put on one zero, their energies agreed within 0.13 meV per atom in nine of ten, but about one magnetic run in fifty ended in another state."}}, "run_times": {"relaxation_and_ground_state": ["The learned potential PET-MAD, first guess at the structure, which DFT may not use (14 atoms): 14 s on 4 vCPUs (AMD EPYC).", "Our DFT code, r²SCAN+rVV10 single point, 3 runs (14 atoms): from 10 s (84 k-points, light settings) to 14 s (84 k-points, spin-polarised, light settings) on 16 vCPUs (Intel Xeon), summing to 38 s.", "Our DFT code, r²SCAN+rVV10 relaxation, 2 runs (14 atoms): 13 s (192 k-points, 2 steps) and 18 s (96 k-points, 8 steps) on 16 vCPUs (AMD EPYC).", "Our DFT code, r²SCAN+rVV10 single point with band energies, 3 runs (14 atoms, 100 k-points): from 10 s (bands at 10 k-points) to 14 s (bands at 160 k-points) on 16 vCPUs, summing to 34 s.", "Our DFT code, r²SCAN+rVV10 single point with density of states (14 atoms, 45 k-points, 360-point k-mesh for the density of states): 17 s on 16 vCPUs (Intel Xeon).", "Our DFT code, r²SCAN+rVV10+SOC single point with density of states (14 atoms, 45 k-points, 360-point k-mesh for the density of states): 1.7 min on 16 vCPUs (AMD EPYC).", "Our DFT code, r²SCAN+rVV10+SOC single point with band energies (14 atoms, 45 k-points, bands at 11 k-points): 18 s on 16 vCPUs (AMD EPYC).", "Together these used 64 vCPU-minutes."]}}